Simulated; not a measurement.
{"formula": "HfZrO4", "space_group": "I4_1md", "property": "band gap", "method": {"name": "HSE06, without phonons or spin–orbit coupling, but for the values that name the coupling", "program": "dft"}, "notes": ["The change that spin–orbit coupling makes to the gap is from HSE06 made self-consistent with it.", "Coordinates of k are in the reciprocal axes of the conventional cell."], "values": {"band_gap_eV": 5.93, "gap_type": "indirect", "valence_top_at": "zone-boundary point k = (0, 0, 1)", "conduction_bottom_at": "Γ", "least_direct_gap_eV": 6.01, "least_direct_gap_at": "Γ", "band_gap_with_spin_orbit_eV": 5.93, "least_direct_gap_with_spin_orbit_eV": 6.0}, "structure": {"cell": {"a": 7.178, "c": 10.43}, "sites": [["Hf", "8b", 0, 0.2498, 0], ["Zr", "8b", 0, 0.2502, 0.501], ["O", "4a", 0, 0, 0.1514], ["O", "4a", 0, 0, 0.4016], ["O", "4a", 0, 0, 0.6531], ["O", "4a", 0, 0, 0.9029], ["O", "16c", 0.2482, 0.2489, 0.8488]], "relaxed_in": "r²SCAN", "starting_structure": "a calculated one from the Alexandria database"}, "ground_state": {"method": "r²SCAN", "program": "dft", "energy_above_hull_meV_per_atom": 37, "band_gap_eV": 4.82, "band_gap_with_spin_orbit_eV": 4.82, "magnetic_order": "none"}, "notes_on_the_results": {"on_the_method": {"known_error": "In our tests on crystals other than halides to which it gave 4 to 6 eV, HSE06 missed 14 measured band gaps by 0.4 eV on average, nearly always too narrow, and 28 edges of absorption by as much, either way."}}, "run_times": {"this_property": ["HSE06 single point with band energies, 2 runs (24 atoms): 34 s (16 k-points, bands at 1 k-point) and 66 s (3×3×3 k-mesh, bands at 6 k-points) on 16 vCPUs (AMD EPYC).", "HSE06+SOC single point with band energies (24 atoms, 16 k-points, bands at 1 k-point): 2.6 min on 32 vCPUs (AMD EPYC).", "Together these used 1.8 vCPU-hours."]}}